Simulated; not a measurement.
{"material": "amorphous Ge₄₁S₂₂Te₂₀Se₁₇", "family": "selector and phase-change alloys", "design": {"base": "Ge", "second": "S", "second_percent": 22, "third": "Te", "third_percent": 20, "fourth": "Se", "fourth_percent": 17}, "nominal_atomic_percent": {"Ge": 41.0, "S": 22.0, "Se": 17.0, "Te": 20.0}, "method": "One cell of this glass, which learned potentials quenched from the melt and DFT then relaxed. One cell's values scatter about the glass's. The melts were cooled under a load, which was chosen to bring six trial glasses near their measured densities. So fast a quench leaves more disorder than a real glass has, and the composition may really crystallise or unmix. VASP then calculated the cells in r²SCAN+rVV10 at one k-point, without spin. A cell counts as relaxed if no force is over 0.15 eV/Å. A learned potential proposes how the ions follow a strain or a field, and directions in which it slides are pinned. That can leave one cell's modulus a fifth too high. The moduli are Voigt's averages, an upper bound. Neighbours are counted within 0.4 Å of the sum of their covalent radii but not across four-membered rings, and their means are over the atoms. The mean bond length averages each kind of bond's median. The formation energy is from the elements' crystals and molecules, whose runs had their own cutoff and k-meshes, with no correction. The electrons' responses are plain r²SCAN's. The spectrum is of independent electrons on a finer mesh, with the empty bands raised by HSE06's shift. Tauc's line is fitted where α is 100,000 to 400,000 per cm. The index is at 1550 nm, from that spectrum alone. The index leaves out the defects' absorption, below the Tauc gap or under 0.25 eV in r²SCAN. A nearly gapless cell's index can be a fifth from the others'.", "check_against_measurements": {"summary": "Against measurements on chalcogenide films and glasses, this method's mean error, and its root-mean-square error in a change, were: density 3% low and 4% (32 cases, and 1 with no value); Young's modulus 14% low and 20% (32 cases); index 7% high and 11% (18 cases); dielectric constant κ 4% high and 24% (8 cases, and 2 with no value); Tauc gap 22% low and 29% (27 cases). Over amorphous materials of all sorts, they were 1% high and 2% for 50 bond lengths, and 1% high and 13% for 53 coordination numbers. Between like materials the Tauc gap did no better than predicting no change. There were too few cases to judge dielectric constant κ. No formation energy or thermal conductivity was compared.", "properties": {"density": {"bar": "met", "least_change_taken_as_resolved": "10%"}, "Young's modulus": {"bar": "missed, with an error in a change of 20%, against a bar of 13% and 44% for predicting no change", "least_change_taken_as_resolved": "22%"}, "refractive index": {"bar": "missed, with an error in a change of 11%, against a bar of 3.5% and 22% for predicting no change", "least_change_taken_as_resolved": "13%"}, "mean bond length": {"bar": "missed, with an error in a change of 2.7% among films, against a bar of 2% and 22% for predicting no change", "least_change_taken_as_resolved": "4%"}, "mean coordination number": {"bar": "missed, with an error in a change of 13% (15% among films), against a bar of 10% and 69% for predicting no change", "least_change_taken_as_resolved": "17%"}}, "failed": {"Tauc gap, between like materials": "an error in a change of 29%, against a bar of 9% and 24% for predicting no change"}}, "atoms_in_the_cell": {"Ge": 41, "S": 22, "Se": 17, "Te": 20}, "density_g_per_cm3": 4.331, "youngs_modulus_gpa": 24.29, "mean_coordination": 2.78, "mean_bond_length_angstrom": 2.459, "formation_energy_ev_per_atom": -0.132, "static_dielectric_constant": 14.257, "refractive_index": 3.084, "tauc_gap_ev": 0.971, "bulk_modulus_gpa": 17.315, "shear_modulus_gpa": 9.592, "electronic_dielectric_constant": 8.596, "hse06_gap_between_levels_at_gamma_ev": 0.989, "failures": [], "structure_from_the_learned_potential": {"cubic_cell_side_angstrom": 14.218, "positions_angstrom": {"Ge": [[13.892, 1.978, 3.517], [6.789, 11.62, 0.573], [5.943, 6.844, 10.472], [11.078, 6.276, 12.55], [14.071, 13.363, 6.239], [4.668, 10.121, 11.7], [3.537, 5.621, 13.944], [1.261, 5.346, 12.832], [10.717, 1.83, 2.231], [9.768, 5.406, 1.574], [10.867, 2.622, 13.04], [1.084, 12.102, 12.165], [2.581, 2.001, 5.926], [0.096, 8.702, 4.736], [11.212, 8.726, 6.547], [0.64, 11.292, 0.241], [6.614, 4.532, 9.709], [11.637, 6.541, 5.559], [4.717, 3.457, 8.49], [3.638, 9.729, 5.432], [1.651, 9.361, 1.581], [5.677, 11.933, 3.652], [4.503, 12.693, 7.583], [13.191, 0.137, 10.252], [12.182, 6.53, 9.074], [3.363, 4.119, 3.01], [6.437, 9.457, 8.912], [8.788, 8.213, 0.442], [0.069, 0.964, 13.707], [7.653, 13.986, 0.659], [1.844, 1.842, 8.237], [6.97, 9.83, 6.467], [3.502, 13.941, 0.401], [1.663, 4.952, 9.408], [7.987, 7.082, 4.464], [7.744, 1.242, 11.023], [8.786, 2.533, 7.849], [3.386, 2.362, 1.151], [12.435, 8.931, 0.167], [10.911, 0.245, 9.336], [10.722, 0.532, 5.611]], "S": [[5.562, 8.552, 5.313], [9.007, 1.986, 5.695], [12.088, 5.188, 7.274], [0.242, 10.274, 3.244], [10.966, 5.33, 10.533], [3.273, 10.736, 7.359], [11.69, 1.048, 0.367], [12.591, 11.126, 0.147], [2.639, 4.282, 11.262], [7.275, 1.124, 8.789], [3.699, 1.711, 9.456], [12.047, 3.324, 3.212], [3.591, 11.083, 3.637], [10.749, 2.415, 8.845], [0.305, 3.392, 8.526], [4.682, 8.044, 9.008], [13.272, 6.807, 4.07], [11.776, 8.364, 12.298], [3.328, 5.12, 7.887], [8.94, 6.357, 13.305], [13.181, 12.436, 11.324], [7.071, 10.578, 2.596]], "Se": [[12.979, 1.423, 5.973], [0.817, 13.919, 8.611], [6.517, 12.17, 5.958], [4.895, 3.636, 14.032], [0.092, 7.675, 0.699], [7.817, 3.591, 11.52], [2.199, 7.846, 5.43], [7.416, 7.014, 2.004], [9.865, 5.449, 4.46], [10.612, 13.931, 3.415], [10.74, 8.421, 1.768], [13.217, 9.932, 6.447], [8.063, 4.8, 7.818], [9.684, 14.096, 11.344], [10.924, 8.564, 8.864], [7.953, 8.063, 10.093], [12.037, 4.765, 14.083]], "Te": [[8.184, 10.183, 13.126], [6.06, 0.133, 12.668], [5.741, 0.109, 2.671], [5.251, 7.362, 12.943], [5.385, 4.686, 4.585], [2.19, 10.322, 10.695], [6.133, 11.864, 9.785], [1.308, 3.971, 4.769], [10.439, 12.841, 7.361], [1.093, 13.432, 1.665], [4.238, 11.146, 14.172], [5.241, 2.333, 6.057], [2.307, 13.878, 5.042], [13.237, 2.404, 11.53], [0.955, 3.298, 0.586], [3.394, 6.578, 2.192], [2.265, 0.19, 12.112], [0.416, 7.209, 9.66], [8.51, 2.951, 1.621], [9.248, 9.668, 5.039]]}}, "structure_relaxed_by_dft": {"cubic_cell_side_angstrom": 14.27, "positions_angstrom": {"Ge": [[13.988, 2.089, 3.414], [6.85, 11.687, 0.585], [5.951, 6.813, 10.514], [11.039, 6.264, 12.577], [14.055, 13.513, 6.175], [4.642, 10.086, 11.749], [3.647, 5.475, 14.04], [1.328, 5.255, 13.001], [10.748, 1.914, 2.215], [9.85, 5.402, 1.553], [10.889, 2.602, 13.023], [1.031, 12.134, 12.152], [2.592, 2.082, 5.935], [0.14, 8.768, 4.704], [11.34, 8.782, 6.582], [0.538, 11.325, 0.154], [6.606, 4.52, 9.75], [11.742, 6.595, 5.622], [4.673, 3.49, 8.595], [3.71, 9.817, 5.43], [1.593, 9.455, 1.513], [5.745, 12.04, 3.668], [4.529, 12.763, 7.618], [13.266, 0.195, 10.232], [12.145, 6.559, 9.17], [3.307, 4.174, 3.019], [6.495, 9.467, 8.962], [8.874, 8.233, 0.519], [0.004, 0.785, 13.762], [7.735, 14.06, 0.654], [1.848, 1.853, 8.24], [7.021, 9.914, 6.527], [3.441, 13.931, 0.375], [1.622, 4.926, 9.531], [8.065, 7.151, 4.55], [7.802, 1.237, 11.036], [8.79, 2.511, 7.866], [3.415, 2.23, 1.35], [12.467, 8.951, 0.106], [10.995, 0.284, 9.328], [10.783, 0.599, 5.598]], "S": [[5.633, 8.622, 5.331], [9.017, 1.99, 5.705], [12.171, 5.242, 7.36], [0.06, 10.285, 3.16], [10.773, 5.402, 10.531], [3.312, 10.773, 7.377], [11.669, 1.071, 0.367], [12.536, 11.157, 0.027], [2.66, 4.242, 11.346], [7.294, 1.088, 8.817], [3.69, 1.697, 9.5], [12.098, 3.431, 3.141], [3.662, 11.154, 3.625], [10.758, 2.46, 8.87], [0.287, 3.385, 8.588], [4.731, 8.054, 9.051], [13.385, 6.823, 4.122], [11.666, 8.382, 12.331], [3.272, 5.149, 7.989], [8.943, 6.336, 13.472], [13.212, 12.491, 11.229], [7.134, 10.656, 2.617]], "Se": [[12.989, 1.542, 5.976], [0.789, 13.979, 8.56], [6.564, 12.26, 6.0], [4.944, 3.47, 14.223], [0.134, 7.731, 0.508], [7.816, 3.583, 11.566], [2.27, 7.932, 5.322], [7.501, 7.044, 2.073], [9.925, 5.541, 4.572], [10.67, 14.054, 3.396], [10.867, 8.397, 1.788], [13.402, 9.895, 6.546], [8.024, 4.758, 7.816], [9.773, 14.173, 11.353], [10.968, 8.643, 8.884], [7.974, 8.045, 10.157], [12.098, 4.764, 14.046]], "Te": [[8.292, 10.207, 13.252], [6.148, 0.058, 12.638], [5.909, 0.182, 2.729], [5.28, 7.271, 12.992], [5.305, 4.814, 4.558], [2.174, 10.338, 10.727], [6.139, 11.858, 9.856], [1.256, 4.045, 4.816], [10.527, 12.936, 7.319], [1.113, 13.39, 1.661], [4.274, 11.189, 14.208], [5.237, 2.489, 6.146], [2.304, 14.001, 5.07], [13.26, 2.443, 11.584], [0.964, 3.123, 0.584], [3.565, 6.639, 2.152], [2.292, 0.131, 12.151], [0.293, 7.126, 9.969], [8.486, 3.01, 1.691], [9.315, 9.686, 5.087]]}}, "run_times": ["melt and quench on a learned NEP in LAMMPS, and an anneal on PET-MAD-S 1.6, 6 runs (100 atoms): 1,096 to 1,120 s each on 4 vCPUs (AMD EPYC).", "r²SCAN+rVV10 relaxation in VASP, 6 runs (100 atoms): 452 to 2,426 s each on 16 vCPUs (AMD EPYC, Intel Xeon).", "r²SCAN response to a field in VASP, 4 runs (100 atoms): 2,675 to 3,487 s each on 16 vCPUs (AMD EPYC).", "r²SCAN+rVV10 force constants in VASP, 4 runs (100 atoms): 378 to 1,926 s each on 16 vCPUs (AMD EPYC, Intel Xeon).", "r²SCAN+rVV10 elastic constants in VASP, 6 runs (100 atoms): 861 to 1,587 s each on 16 vCPUs (AMD EPYC).", "HSE06 levels in VASP, 4 runs (100 atoms): 173 to 272 s each on 16 vCPUs (AMD EPYC, Intel Xeon).", "r²SCAN optical spectrum in VASP, 4 runs (100 atoms): 350 to 796 s each on 16 vCPUs (AMD EPYC, Intel Xeon)."]}